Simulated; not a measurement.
{"formula": "YSc5Au6", "space_group": "Immm", "property": "Mössbauer parameters", "of": {"nucleus": "197Au"}, "method": {"name": "r²SCAN", "program": "dft", "known_error": "Those of linear gold(I) were 11 to 38% too small, and those of square-planar gold(III) up to 1.9 mm/s off, most of all where the measured one is near zero."}, "notes": ["Spin–orbit coupling is left out, which can move the gradients at and beside Au. In our tests it moved some heavy elements' by next to nothing, and Bi's in Bi₂Se₃ by over half.", "The line was fitted to shifts from −1.47 to +2.45 mm/s, so one outside that range may be further off."], "caution": "Some of these results are doubtful; see the notes after them.", "values": {"sites": {"Au1": {"isomer_shift_mm_per_s": null, "quadrupole_splitting_mm_per_s": -0.92, "Vzz_1e21_V_per_m2": -8.23, "asymmetry": 0.55, "Vzz_axis": "along b (towards a neighbouring Au)"}, "Au2": {"isomer_shift_mm_per_s": null, "quadrupole_splitting_mm_per_s": 0.17, "Vzz_1e21_V_per_m2": 1.6, "asymmetry": 0.15, "Vzz_axis": "at 21° to its shortest bond (to Sc)"}}}, "structure": {"cell": {"a": 4.819, "b": 6.889, "c": 14.44}, "sites": [["Y", "2a", 0, 0, 0], ["Sc", "2d", 0.5, 0, 0.5], ["Sc", "4i", 0, 0, 0.3307], ["Sc", "4j", 0.5, 0, 0.1638], ["Au", "4h", 0, 0.2275, 0.5], ["Au", "8l", 0, 0.2637, 0.1725]], "relaxed_in": "r²SCAN", "starting_structure": "a calculated one from the Alexandria database"}, "ground_state": {"method": "r²SCAN", "program": "dft", "energy_above_hull_meV_per_atom": 19, "magnetic_order": "none"}, "notes_on_the_results": {"notes": ["The parameters are for atoms at rest. Velocities are for the γ ray of 77.3 keV. The splitting has the sign of eQVzz, for the ground level's tabulated quadrupole moment Q of +547 mb (Stone, IAEA, INDC(NDS)-0833, 2021). A site's number counts its element's sites in the structure's order.", "At Au1 the isomer shift comes out as +5.95 mm/s.", "At Au2 the isomer shift comes out as +5.57 mm/s.", "At Au2, a coarser mesh of k-points changes the quadrupole splitting by 0.02 mm/s.", "By Löwdin's projections in the DFT code, Au1's d orbitals hold 9.60 electrons, and dxy + dx²−y² − (dxz + dyz)/2 − dz² is +0.01, with z along the axis of Vzz; Au2's d orbitals hold 9.60 electrons, and dxy + dx²−y² − (dxz + dyz)/2 − dz² is +0.01, with z along the axis of Vzz. These counts move charge from anions to cations, so they compare only between sites with like neighbours, and to about 0.03 electron. A positive imbalance makes Vzz more positive, but uneven p orbitals, which aren't counted, often outweigh it.", "The isomer shift is against a source in Pt, from the density at the nucleus by a straight line that is fitted to the measured shifts of 12 sites. It misses those by nearly a fifth of their range, so the shift isn't given as a value."]}, "run_times": {"this_property": ["r²SCAN single point with electric field gradients (12 atoms, 960 k-points): 2.3 min on 4 vCPUs (Intel Xeon).", "r²SCAN single point with electric field gradients on a coarser k-mesh as a check (12 atoms, 432 k-points): 43 s on 4 vCPUs (Intel Xeon).", "r²SCAN single point (12 atoms, 432 k-points): 19 s on 16 vCPUs (AMD EPYC).", "Together these used 17 vCPU-minutes."]}}